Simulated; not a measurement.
{"formula": "CuAlHfS4", "space_group": "Imma", "property": "Seebeck coefficient against doping and temperature", "of": {"carriers": "electrons"}, "method": {"name": "Boltzmann equation at a constant relaxation time, on HSE06's bands with spin–orbit coupling", "program": "The DFT code and BoltzTraP2 26.3.1", "known_error": "In our tests on 16 doped crystals with gaps under 1 eV in r²SCAN, it missed 66 measured coefficients by 20 μV/K in the median, and nine in ten by under 70. Our tests had bands that were fitted to HSE06's levels at fewer k-points."}, "notes": ["Each mass is that of one parabolic band with as many electrons and the same conductivity or Seebeck coefficient.", "The values without an axis are for grains of all orientations side by side.", "While one sign of carrier conducts, the coefficient depends on how the relaxation time changes with energy, and not on its length. The second set of values has scattering in proportion to the density of states, which in doped crystals missed measurements by more, nearly always falling short, and sometimes had the wrong sign.", "Doping only moves the Fermi level in the static crystal's bands, which is crude at 10²¹ per cm³. Phonon drag and polarons are left out, and whether the crystal can be so doped or so heated isn't calculated.", "The remaining notes are on the crystal's structure and ground state.", "r²SCAN puts Cu's and Ag's filled d levels too high, so such a compound's gap is typically 0.6 to 1.1 eV too narrow, and can close."], "caution": "Some of these results are doubtful; see the notes after them.", "structure": {"cell": {"a": 7.129, "b": 7.208, "c": 10.253}, "sites": [["Cu", "4e", 0, 0.25, 0.6332], ["Al", "4c", 0.25, 0.25, 0.25], ["Hf", "4a", 0, 0, 0], ["S", "8h", 0, 0.0218, 0.2481], ["S", "8i", 0.2486, 0.25, 0.0067]], "relaxed_in": "r²SCAN", "starting_structure": "a calculated one from the Alexandria database"}, "values": {"net_doping_per_cm3": [1e+18, 1e+19, 1e+20, 1e+21], "seebeck_coefficient_microvolt_per_K": {"300 K": [-355, -171, -54, null], "600 K": [-454, -262, -111, null], "900 K": [-517, -328, -162, null]}, "seebeck_coefficient_with_scattering_by_density_of_states_microvolt_per_K": {"300 K": [-304, -125, -19, null], "600 K": [-391, -199, -47, null], "900 K": [-444, -250, -80, null]}, "seebeck_coefficient_by_axis_microvolt_per_K": {"a": {"300 K": [-356, -172, -54, null], "600 K": [-454, -261, -109, null], "900 K": [-515, -324, -155, null]}, "b": {"300 K": [-357, -174, -60, null], "600 K": [-462, -271, -126, null], "900 K": [-536, -348, -186, null]}, "c": {"300 K": [-352, -167, -45, null], "600 K": [-442, -248, -88, null], "900 K": [-487, -302, -129, null]}}, "conductivity_over_relaxation_time_1e18_per_ohm_m_s": {"300 K": [0.085, 0.82, 6.7, null], "600 K": [0.076, 0.75, 6.4, null], "900 K": [0.069, 0.67, 6.0, null]}, "conductivity_over_relaxation_time_by_axis_1e18_per_ohm_m_s": {"a": {"300 K": [0.13, 1.3, 11, null], "600 K": [0.12, 1.2, 10, null], "900 K": [0.11, 1.1, 9.4, null]}, "b": {"300 K": [0.072, 0.7, 6.1, null], "600 K": [0.067, 0.66, 6.1, null], "900 K": [0.065, 0.63, 6.1, null]}, "c": {"300 K": [0.048, 0.46, 3.4, null], "600 K": [0.041, 0.4, 3.0, null], "900 K": [0.034, 0.33, 2.6, null]}}, "undoped_seebeck_coefficient_microvolt_per_K": {"600 K": -318, "900 K": -190}, "undoped_seebeck_coefficient_with_scattering_by_density_of_states_microvolt_per_K": {"600 K": -849, "900 K": -576}, "undoped_seebeck_coefficient_by_axis_microvolt_per_K": {"a": {"600 K": -480, "900 K": -314}, "b": {"600 K": -307, "900 K": -196}, "c": {"600 K": 9, "900 K": 89}}, "undoped_conductivity_over_relaxation_time_1e18_per_ohm_m_s": {"600 K": 0.00013, "900 K": 0.0082}, "undoped_conductivity_over_relaxation_time_by_axis_1e18_per_ohm_m_s": {"a": {"600 K": 0.00018, "900 K": 0.012}, "b": {"600 K": 0.00011, "900 K": 0.0077}, "c": {"600 K": 8.7e-05, "900 K": 0.0054}}, "undoped_carriers_of_each_sign_per_cm3": {"600 K": 1100000000000000.0, "900 K": 8.1e+16}, "fermi_level_above_the_conduction_band_bottom_eV": {"300 K": [-0.04, 0.03, 0.2, null], "600 K": [-0.14, -0.01, 0.18, null], "900 K": [-0.27, -0.09, 0.14, null]}, "conductivity_mass_in_electron_masses": {"300 K": [0.33, 0.34, 0.42, null], "600 K": [0.37, 0.38, 0.44, null], "900 K": [0.41, 0.42, 0.47, null]}, "seebeck_mass_in_electron_masses": {"300 K": [0.34, 0.35, 0.4, null], "600 K": [0.37, 0.37, 0.44, null], "900 K": [0.42, 0.42, 0.49, null]}, "highest_power_factor_over_relaxation_time_1e10_W_per_m_K2_s": {"300 K": 3.3, "600 K": 10, "900 K": 20}, "doping_at_that_power_factor_per_cm3": {"300 K": 4e+20, "600 K": 4e+20, "900 K": 4e+20}, "seebeck_coefficient_at_that_power_factor_microvolt_per_K": {"300 K": -39, "600 K": -69, "900 K": -96}, "with_a_coefficient_of_at_least_100_microvolt_per_K": {"highest_power_factor_over_relaxation_time_1e10_W_per_m_K2_s": {"300 K": 2.5, "600 K": 8.2, "900 K": 20}, "doping_at_that_power_factor_per_cm3": {"300 K": 2e+19, "600 K": 1e+20, "900 K": 4e+20}, "seebeck_coefficient_at_that_power_factor_microvolt_per_K": {"300 K": -133, "600 K": -100, "900 K": -101}}, "gap_of_these_bands_eV": 1.08}, "ground_state": {"method": "r²SCAN", "program": "dft", "energy_above_hull_meV_per_atom": 40, "magnetic_order": "none"}, "notes_on_the_results": {"notes": ["HSE06's levels were calculated at every k-point. A rough fit to them, from r²SCAN's bands, served only to choose the first of those k-points.", "The bands have a gap of 1.08 eV, against a gap of 0.37 eV in r²SCAN with spin–orbit coupling.", "Within 0.3 eV of their bottom, the conduction bands have minima at Γ (one valley).", "The sums count the calculated bands' states within 1.2 eV of the band edges, with BoltzTraP2's limit on the Fermi function's argument (fd._FD_XMAX) set to 60. For the second set, our script finds the mean squared velocity at each energy in bins of 0.005 meV, on up to eight randomly shifted k-meshes.", "BoltzTraP2 interpolated the bands from 152 k-points that symmetry leaves distinct, and misses further points near the edges by about 2 meV. As a check, the sums were repeated with those further points in the interpolation, with other random shifts. That changes the given tables of Seebeck coefficients and conductivities by 2% or less, with a coefficient's size taken as at least 86 μV/K and at most 500.", "The undoped values hang on the gap, and the coefficient above all on the assumption that electrons and holes have the same relaxation time. At 600 and 900 K they hold only for a perfect crystal, since a real one's defects can outnumber so few carriers. At 300 K so few carriers cross the gap that they aren't given.", "A null Seebeck coefficient at one doping is where the Fermi level would lie over 0.5 eV beyond the gap, which wasn't calculated.", "The highest power factor is sought among the dopings of 10¹⁷ to 10²¹ per cm³ that give the coefficient the carriers' own sign, and leave the Fermi level within 0.5 eV of the gap. At 300, 600 and 900 K its coefficient is under 100 μV/K in size, so the carriers' own conduction of heat would leave a poor thermoelectric."]}, "run_times": {"this_property": ["r²SCAN+SOC single point with band energies, 5 runs (14 atoms, 72 k-points): from 10 s (bands at 6 k-points) to 67 s (bands at 73 k-points) on 16 vCPUs, summing to 2.7 min.", "Gaussian-process model of a hybrid's correction to the bands, 4 runs: 1 s each on 4 vCPUs (AMD EPYC), summing to 4 s.", "HSE06+SOC single point with band energies, 3 runs (14 atoms, 16 k-points, light settings): from 1.9 min to 2.2 min (both of those: bands at 12 k-points) on 16 vCPUs, summing to 6.0 min.", "HSE06+SOC single point with band energies, 2 runs (14 atoms, 16 k-points, bands at 90 k-points, light settings): 13 to 18 min each on 16 vCPUs (Intel Xeon).", "BoltzTraP2, band interpolation and Boltzmann transport, 2 runs (14 atoms, 9 bands): 20 s (152 irreducible k-points) and 20 s (180 irreducible k-points) on 4 vCPUs (Intel Xeon).", "BoltzTraP2, band interpolation and search for valleys (14 atoms, 9 bands, 152 irreducible k-points): 3 s on 4 vCPUs (Intel Xeon).", "Together these used 11 vCPU-hours."]}}